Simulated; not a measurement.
{"property": "adsorption energy", "adsorbate": "Si(OEt)4", "adsorbate_name": "tetraethoxysilane", "adsorbate_formula": "C8H20O4Si", "surface": "bare NiSi(010), in the setting Pnma, whose b is the shortest axis", "series": ["Adsorption of the compounds SiX4 on bare NiSi(010), in the setting Pnma, whose b is the shortest axis, changing the ligands", "Adsorption of Si(OEt)4 on bare silicides and aluminides, changing the compound"], "definition": "The energy of the slab with one adsorbate, less those of the relaxed clean slab and the free adsorbate, so that a negative one means binding. It has no zero-point, thermal or spin–orbit term.", "method": "Plane-wave PAW DFT, with a dipole correction and Gaussian smearing of 0.2 eV, extrapolated to none. r²SCAN+rVV10 relaxed the slabs at a cutoff of 570 eV with a shifted 2×2 mesh. rev-vdW-DF2 and vdW-DF2 each relaxed the lowest structure and its references again, with no search of its own (so a looser form may be lower in it) and with the slab scaled to its own lattice, at 510 eV (570 for vdW-DF2). The free adsorbate is in a box, at Γ with 0.01 eV of smearing, relaxed from a conformer that the learned potential OrbMol chose. The DFT code's cutoffs are the middle of a smooth edge, and its single points have its search for lower electronic states. The slab's runs have no spin.", "slab": "The slab was cut from the bulk crystal, with 5 atomic layers. The lowest 2 are held at the bulk's places. Its pattern was then repeated in a wider cell. Its cell has 80 Ni and 80 Si, and one adsorbate on one side, which is 0.44 per nm².", "search": "The learned potential PET-MAD with D3 and another learned potential proposed poses from 240 starts and 48 further moves. DFT took a few steps in 10 trials, and went on to relax 4. The search was for the whole molecule, and didn't look for its reactions, whose products may lie much lower. Starts were put in contact, so a barrier may lie between the gas and a structure here.", "known_errors": "This sort of face wasn't checked against measurements. On others r²SCAN+rVV10 mostly bound small adsorbates too strongly, with mean errors of 23% for atoms, radicals and CO on bare metals, 31% for other molecules there and 41% on bare conducting compounds. Against the RPA on its own structures, on Cu, Ru, Mo and TiN, r²SCAN+rVV10 bound molecules more strongly by 0.42 eV on average (44%, in 38 cases), and atoms and radicals by 0.45 eV (12%, in 17). rev-vdW-DF2 did so by 21% and 13%. In 70 random cases, two searches that were at least as thorough as this one differed by over 0.05 eV in five (by up to 1.2 eV, or about 50%), and in a sixth only one of them found a minimum with the molecule whole. So a lower structure is missed in a few per cent or more. In 25 cases, 1.3 to 2 times the area moved the energy by 0.02 eV on average (1%), and 0.19 at most. On ten metallic faces two more held layers moved CO's and O's energies by 0.06 eV on average (2%), and by 0.13 at most.", "notes": ["This five-layer slab takes a (1×2) distortion of up to 0.5 Å, which is calculated and not a measured one, and an adsorbate can change it.", "The energies here count from a higher, metastable form."], "adsorption_energy_eV": {"r²SCAN+rVV10": -1.59, "rev-vdW-DF2": -1.3, "vdW-DF2": -0.72}, "agreement": "The 3 functionals agree on the sign. They span 0.87 eV, or 55% of r²SCAN+rVV10's value.", "log10_of_the_desorption_rate_per_s": {"about": "Only an estimate, which takes the binding energy for the barrier. Its prefactor of 1e16 per second is assumed, and could be off by two or three powers of ten. Each 0.1 eV of error in the energy is about another, and r²SCAN+rVV10 mostly binds too strongly, so the true rate is probably higher, and may lie outside the range. A reaction may come first.", "150 °C": {"r²SCAN+rVV10": -3, "range_over_the_functionals": [-3, 7]}, "300 °C": {"r²SCAN+rVV10": 2, "range_over_the_functionals": [2, 10]}}, "in_r²SCAN+rVV10": {"geometry": {"about": "A bond here is a distance within 0.4 Å of the sum of two covalent radii, or 0.3 Å with H.", "binding": "1 of its O is bonded to 1 Si of the surface; 1 of its O is bonded to 1 Ni of the surface.", "bonds_to_the_surface": {"adsorbate O (which had bonds to 1 C and 1 Si) to surface Si": {"ang": [1.95], "bond_index_ICOBI": [0.39]}, "adsorbate O (which had bonds to 1 C and 1 Si) to surface Ni": {"ang": [2.21], "bond_index_ICOBI": [0.11]}}, "height_of_its_lowest_O_over_the_outermost_Ni_and_Si_ang": 1.85, "its_most_changed_bonds_free_and_adsorbed_ang": {"C–O": [[1.427, 1.496], [1.427, 1.464], [1.427, 1.461], [1.427, 1.44]], "Si–O": [[1.625, 1.682], [1.625, 1.611], [1.625, 1.631], [1.625, 1.622]], "C–C": [[1.514, 1.503], [1.514, 1.504], [1.514, 1.506], [1.514, 1.509]]}, "largest_move_in_the_slab_but_for_H_ang": {"Ni": 0.17}, "shortest_distance_to_its_periodic_images_ang": 7.09}, "parts_of_the_energy_eV": {"straining_the_slab": 0.1, "straining_the_adsorbate": 0.45, "joining_the_two_in_those_shapes": -2.14}, "rVV10's_term_within_the_whole_eV": -0.86, "bader_charges_e": {"net_on_the_adsorbate's_atoms": -0.1, "at_its_closest_bonds_before_and_after": {"surface Si": [0.27, 0.64], "adsorbate O (which had bonds to 1 C and 1 Si)": [-1.42, -1.48], "surface Ni": [-0.53, -0.32]}}, "dipole_of_the_free_adsorbate_debye": 0.01, "work_function_clean_and_covered_eV": [4.8, 3.48], "d_band_centre_of_the_clean_site_from_the_fermi_level_eV": {"Ni": -1.97}, "other_relaxed_structures": [{"binding": "1 of its O is bonded to 1 Si of the surface.", "closest_bonds": ["adsorbate O (which had bonds to 1 C and 1 Si) to surface Si, 1.98 Å"], "energy_from_the_same_zero_eV": -1.57}, {"binding": "2 of its O are each bonded to 1 Si of the surface.", "closest_bonds": ["adsorbate O (which had bonds to 1 C and 1 Si) to surface Si, 1.96 Å", "adsorbate O (which had bonds to 1 C and 1 Si) to surface Si, 2.02 Å"], "energy_from_the_same_zero_eV": -1.55}], "structure": {"about": "In Å, from the slab's nearest atom, with z along the outward normal.", "cell_ang": [[15.057, 0.0, 0.0], [-1.294, 15.001, 0.0], [0.0, 0.0, 31.0]], "adsorbate": ["Si 1.32 0.66 2.69", "C -0.73 3.44 3.69", "C 0.66 3.28 3.14", "O 0.72 2.10 2.27", "H -0.99 2.61 4.35", "H -1.45 3.50 2.88", "H -0.79 4.37 4.26", "H 1.41 3.16 3.94", "H 0.96 4.12 2.51", "C 4.99 0.13 3.43", "C 3.94 1.11 2.96", "O 2.87 0.40 2.26", "H 5.80 0.68 3.92", "H 4.58 -0.59 4.14", "H 5.41 -0.42 2.59", "H 3.51 1.67 3.80", "H 4.36 1.83 2.25", "C 0.78 -1.00 6.15", "C 1.76 -0.52 5.11", "O 1.13 0.47 4.28", "H 0.42 -0.17 6.75", "H -0.08 -1.49 5.69", "H 1.27 -1.72 6.81", "H 2.63 -0.06 5.58", "H 2.12 -1.35 4.49", "C -1.69 -0.54 3.21", "C -0.59 -1.34 2.57", "O 0.40 -0.47 1.85", "H -2.18 0.10 2.47", "H -2.44 -1.24 3.59", "H -1.33 0.07 4.04", "H -0.01 -1.93 3.27", "H -0.97 -1.99 1.78"], "nearest_atoms_of_the_slab": ["Si 0.00 0.00 0.00", "Ni 0.03 2.26 0.18", "Si 3.75 -0.02 -0.05", "Ni 1.21 4.57 -0.09", "Ni -2.21 0.78 -0.12", "Ni 5.94 0.28 0.00", "Si 0.31 -3.79 0.05", "Ni -3.38 -1.56 0.04", "Si -1.11 4.30 -0.03", "Si 3.41 3.75 0.02", "Ni 4.73 -2.13 -0.10", "Si -1.72 -1.09 -1.38", "Si -4.51 0.47 -0.01", "Ni -1.58 -3.36 -1.32", "Ni 0.55 -1.86 -1.35", "Si -3.46 -3.78 0.09", "Ni 3.99 1.91 -1.31", "Si -3.57 3.04 0.00", "Ni 1.86 0.40 -1.33", "Si 8.07 -0.70 -0.01", "Si 1.67 2.69 -1.38", "Si -0.11 6.80 0.00"]}}, "as_the_other_functionals_relaxed_it": {"rev-vdW-DF2": {"lattice_longer_by_percent": 0.9, "bond_from_its_O_to_Si_ang": 2.02}, "vdW-DF2": {"lattice_longer_by_percent": 4.0, "binding": "No atom of it is within bonding distance of the surface, and it has no ordinary hydrogen bond.", "distance_from_its_O_to_Ni_ang": 3.07, "clean_slab's_largest_move_from_r²SCAN+rVV10's_scaled_one_ang": 0.5}}, "orbital_levels_from_the_vacuum_eV": {"about": "An empty level within 1.2 eV of the vacuum is left out.", "r²SCAN+rVV10": {"free_adsorbate": {"highest_filled": -6.66}}}, "runs_below": "They are those on the slab with its adsorbate, and any that ran out of memory. The references' had like inputs, and are left out with their warnings. The first steps were stopped after six on purpose, which the DFT code can call a failure.", "run_times": ["run in the DFT code that needed more memory: 47 s on 8 vCPUs (AMD EPYC).", "relaxations with a learned potential, and not DFT (193 atoms): 38 s on one shared H100.", "search for poses with the learned potential PET-MAD-S 1.6.0 and D3 (193 atoms): 3,201 s on 16 vCPUs (AMD EPYC).", "r²SCAN+rVV10 first steps from several poses in the DFT code, 3 runs (193 atoms): 791 to 5,681 s each on 16 vCPUs (AMD EPYC, Intel Xeon).", "r²SCAN+rVV10 relaxation, 4 runs (193 atoms): 489 to 2,796 s each on 16 vCPUs (AMD EPYC, Intel Xeon).", "r²SCAN+rVV10 single point, 4 runs (193 atoms): 401 to 2,422 s each on 16 vCPUs (AMD EPYC, Intel Xeon).", "rev-vdW-DF2 relaxation (193 atoms): 1,147 s on 16 vCPUs (AMD EPYC).", "rev-vdW-DF2 single point (193 atoms): 216 s on 16 vCPUs (Intel Xeon).", "vdW-DF2 relaxation (193 atoms): 1,473 s on 16 vCPUs (Intel Xeon).", "vdW-DF2 single point (193 atoms): 200 s on 16 vCPUs (AMD EPYC)."]}